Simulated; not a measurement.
{"formula": "Ca3RhIn2", "space_group": "C2/c", "property": "plasma frequency and Fermi velocity", "method": {"name": "r²SCAN", "program": "The DFT code and BoltzTraP2 26.3.1", "known_error": "In our tests on 28 metals, its plasma frequencies missed the measured ones by 13% in the median and were mostly too high, most of all in the magnets Fe and FeSn, at 1.7 and 2.6 times the measured."}, "notes": ["BoltzTraP2 interpolated the bands from 1328 irreducible k-points. The sums over the Fermi surface are at 300 K, without spin–orbit coupling. The plasma frequency is Drude's, unscreened. All electrons are taken to have one mean free path λ, which isn't calculated. Correlations that make electrons heavier are left out."], "structure": {"cell": {"a": 10.271, "b": 8.799, "c": 7.824, "beta": 113.52}, "sites": [["Ca", "4e", 0, 0.0205, 0.25], ["Ca", "8f", 0.1268, 0.4043, 0.9709], ["Rh", "4e", 0, 0.3223, 0.25], ["In", "8f", 0.1929, 0.2326, 0.6337]], "relaxed_in": "r²SCAN", "starting_structure": "a calculated one from the Alexandria database"}, "values": {"plasma_frequency_eV": 2.51, "rms_fermi_velocity_1e5_m_per_s": 3.99, "resistivity_times_mean_free_path_1e-16_ohm_m2": 33.3, "lowest_plasma_frequency_eV": 2.13, "highest_plasma_frequency_eV": 2.93, "resistivity_times_mean_free_path_along_best_axis_1e-16_ohm_m2": 27.3, "resistivity_times_mean_free_path_along_worst_axis_1e-16_ohm_m2": 43.0}, "ground_state": {"method": "r²SCAN", "program": "dft", "energy_above_hull_meV_per_atom": 71, "magnetic_order": "none"}, "notes_on_the_results": {"notes": ["The plasma frequency is 2.93 eV at 6° from the normal to the bc plane, 2.41 along b and 2.13 at 6° from c, with a root mean square of 2.51. On their own k-mesh, these sums have 0.41 states per eV and atom at the Fermi level.", "The resistivity times λ is 27.3 × 10⁻¹⁶ Ω m² at 6° from the normal to the bc plane, 33.2 along b and 43.0 at 6° from c, with a harmonic mean of 33.3."]}, "run_times": {"this_property": ["r²SCAN single point with band energies, 7 runs (12 atoms, 147 k-points): from 18 s (bands at 72 k-points) to 74 s (bands at 523 k-points) on 16 vCPUs, summing to 4.9 min.", "BoltzTraP2, band interpolation and Boltzmann transport, 4 runs (12 atoms, 5 bands): from 3 s (72 irreducible k-points) to 8 s (1,328 irreducible k-points) on 4 vCPUs (AMD EPYC), summing to 17 s.", "Together these used 80 vCPU-minutes."]}}